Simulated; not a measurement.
{"formula": "K2ReBr2Cl4", "space_group": "C2/m", "property": "magnetic ground state among collinear orders", "method": {"name": "r²SCAN+rVV10", "program": "dft", "known_error": "On insulators without a U in our tests, it told rightly whether a magnet has a net moment or is an antiferromagnet in 124 of 135, missed measured ordered moments by 0.4 μB on average, and gave an order to 9 of 22 that really have none. Its competing phases and elements may have used any of our builds. Put on one zero, their energies agreed within 0.13 meV per atom in nine of ten, but about one magnetic run in fifty ended in another state."}, "notes": ["The moments are spins alone, and a site's is that within a sphere whose radius is about 0.4 of its atom's shortest bond. That holds only a third to three quarters of a 4d or 5d ion's spin.", "The values with spin–orbit coupling rest on a further run, with no atom moved and the spins started along c. All the others leave it out.", "Without a U, the gap in r²SCAN+rVV10 of a compound with moments on an open d shell can be several times too narrow.", "With spin–orbit coupling a gap in r²SCAN+rVV10 is usually too narrow, so it needn't be nearer the real one than the gap without.", "The magnetic orders were compared without spin–orbit coupling, which is strong on Re, and can change which is lowest."], "caution": "Some of these results are doubtful; see the notes after them.", "structure": {"cell": {"a": 12.241, "b": 6.957, "c": 7.043, "beta": 124.94}, "sites": [["K", "4i", 0.2492, 0, 0.7693], ["Re", "2a", 0, 0, 0], ["Br", "4i", 0.2485, 0, 0.2964], ["Cl", "8j", 0.0235, 0.2393, 0.788]], "relaxed_in": "r²SCAN+rVV10", "starting_structure": "a calculated one from the Alexandria database"}, "values": {"magnetic_order": "antiferromagnetic", "kind_of_order_is_decided_in_this_method": true, "net_moment_μB_per_formula_unit": 0.0, "site_moments_μB": {"Re": [1.82, -1.82], "Cl": [0.05, -0.05]}, "with_spin_orbit": {"sizes_of_spin_moments_μB": {"Re": 1.78}}, "without_it_on_the_same_k_points": {"sizes_of_spin_moments_μB": {"Re": 1.82}}, "list_of_orders": [{"order": "the ground state's order (spins opposed in none of the Re–Re pairs at 6.96 Å and 4/5 at 7.05 Å)", "energy_meV_per_magnetic_atom": -15.4}, {"order": "spins opposed in all of the Re–Re pairs at 6.96 Å and 3/5 at 7.05 Å", "energy_meV_per_magnetic_atom": -13.8}, {"order": "spins opposed in all of the Re–Re pairs at 6.96 Å and 2/5 at 7.05 Å", "energy_meV_per_magnetic_atom": -11.4}, {"order": "spins opposed in none of the Re–Re pairs at 6.96 Å and 3/5 at 7.05 Å", "energy_meV_per_magnetic_atom": -10.4}, {"order": "parallel spins", "energy_meV_per_magnetic_atom": 0}]}, "ground_state": {"method": "r²SCAN+rVV10", "program": "dft", "energy_above_hull_meV_per_atom": 3}, "notes_on_the_results": {"notes": ["By their coarse meshes of k-points, the list's energies can be several meV off.", "Spins are parallel out to 6.96 Å, and opposed in 4/5 of the Re–Re pairs at 7.05 Å and in none at 9.90 Å. The spins form alternating (100) layers, 5.0 Å apart. With its spins parallel, the net moment is 3.00 μB per formula unit, which counts the spin outside the spheres too.", "This is the lowest state found from seven collinear starts. The list's distances and energies, per Re, are from rougher runs with fewer k-points, on the structure relaxed from parallel spins. With the full k-points, and relaxed only where that promised a gain, this state lies 15.4 meV per Re below parallel spins. Relaxing this order promised next to no gain, so its structure is the one to which the parallel start relaxed. The list leaves out the state without moments, which lies at +1372."]}}